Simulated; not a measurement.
{"formula": "Sc3IrSi3", "space_group": "Pnma", "property": "electric field gradients and quadrupole couplings", "method": {"name": "r²SCAN", "program": "dft", "known_error": "These runs use's own PAW data, which differ from the ground state's."}, "notes": ["The gradients are for atoms at rest. Vzz is the tensor's principal value of largest size. A coupling is the size of eQVzz/h, for the isotope's tabulated quadrupole moment Q (Stone, IAEA, INDC(NDS)-0833, 2021). A site's number counts its element's sites in the structure's order.", "Spin–orbit coupling is left out, which can move the gradients at and beside Ir. In our tests it moved some heavy elements' by next to nothing, and Bi's in Bi₂Se₃ by over half."], "caution": "Some of these results are doubtful; see the notes after them.", "values": {"sites": {"Sc1": {"Vzz_1e21_V_per_m2": -1.46, "asymmetry": 0.66, "isotope": "45Sc", "quadrupole_coupling_size_MHz": 7.76, "highest_NQR_line_MHz": 1.59}, "Sc2": {"Vzz_1e21_V_per_m2": -2.13, "asymmetry": 0.89, "isotope": "45Sc", "quadrupole_coupling_size_MHz": 11.3, "highest_NQR_line_MHz": 2.22}, "Sc3": {"Vzz_1e21_V_per_m2": 1.05, "asymmetry": 0.1, "isotope": "45Sc", "quadrupole_coupling_size_MHz": 5.57, "highest_NQR_line_MHz": 1.19}, "Ir": {"Vzz_1e21_V_per_m2": 5.59, "asymmetry": 0.6, "Vzz_axis": "at 81° to its shortest bond (to Si)", "isotope": "191Ir", "quadrupole_coupling_size_MHz": 110, "highest_NQR_line_MHz": 58.4}, "Si1": {"Vzz_1e21_V_per_m2": 2.73, "asymmetry": 0.39}, "Si2": {"Vzz_1e21_V_per_m2": 2.45, "asymmetry": 0.51}, "Si3": {"Vzz_1e21_V_per_m2": 2.78, "asymmetry": 0.66}}}, "structure": {"cell": {"a": 11.626, "b": 4.036, "c": 10.161}, "sites": [["Sc", "4c", 0.02, 0.25, 0.1223], ["Sc", "4c", 0.1023, 0.25, 0.419], ["Sc", "4c", 0.2996, 0.25, 0.158], ["Ir", "4c", 0.177, 0.25, 0.8887], ["Si", "4c", 0.0453, 0.25, 0.6936], ["Si", "4c", 0.3217, 0.25, 0.5125], ["Si", "4c", 0.3417, 0.25, 0.7487]], "relaxed_in": "r²SCAN", "starting_structure": "a calculated one from the Materials Project"}, "ground_state": {"method": "r²SCAN", "program": "dft", "energy_above_hull_meV_per_atom": 0, "magnetic_order": "none"}, "notes_on_the_results": {"notes": ["At Ir, a coarser mesh of k-points changes the gradient by 6%.", "By Löwdin's projections in the DFT code, Ir's d orbitals hold 8.11 electrons, and dxy + dx²−y² − (dxz + dyz)/2 − dz² is 0.00, with z along the axis of Vzz. These counts move charge from anions to cations, so they compare only between sites with like neighbours, and to about 0.03 electron. A positive imbalance makes Vzz more positive, but uneven p orbitals, which aren't counted, often outweigh it.", "The gradient at Ir is less sure than the known error says.", "At Sc1, Sc2, Sc3, Si1, Si2 and Si3, a coarser mesh of k-points may change the gradient by up to a quarter, or by 0.04 × 10²¹ V/m² where it is small.", "Where the asymmetry is near 1, Vzz's sign and axis say little."]}, "run_times": {"this_property": ["r²SCAN single point with electric field gradients (28 atoms, 216 k-points): 2.3 min on 4 vCPUs (Intel Xeon).", "r²SCAN single point with electric field gradients on a coarser k-mesh as a check (28 atoms, 108 k-points): 44 s on 4 vCPUs (Intel Xeon).", "r²SCAN single point (28 atoms, 216 k-points): 33 s on 16 vCPUs (AMD EPYC).", "Together these used 21 vCPU-minutes."]}}